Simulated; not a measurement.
{"formula": "NiCu12Au3", "space_group": "P4/mmm", "property": "plasma frequency and Fermi velocity", "method": {"name": "r²SCAN", "program": "The DFT code and BoltzTraP2 26.3.1", "known_error": "In our tests on 28 metals, its plasma frequencies missed the measured ones by 13% in the median and were mostly too high, most of all in the magnets Fe and FeSn, at 1.7 and 2.6 times the measured."}, "notes": ["BoltzTraP2 interpolated the bands from 1710 irreducible k-points. The sums over the Fermi surface are at 300 K, without spin–orbit coupling. The plasma frequency is Drude's, unscreened. All electrons are taken to have one mean free path λ, which isn't calculated. Correlations that make electrons heavier are left out."], "values": {"plasma_frequency_eV": 6.22, "rms_fermi_velocity_1e5_m_per_s": 8.93, "resistivity_times_mean_free_path_1e-16_ohm_m2": 12.0, "lowest_plasma_frequency_eV": 6.06, "highest_plasma_frequency_eV": 6.3, "resistivity_times_mean_free_path_along_best_axis_1e-16_ohm_m2": 11.7, "resistivity_times_mean_free_path_along_worst_axis_1e-16_ohm_m2": 12.6}, "structure": {"cell": {"a": 3.705, "c": 14.623}, "sites": [["Ni", "1a", 0, 0, 0], ["Cu", "1c", 0.5, 0.5, 0], ["Cu", "1d", 0.5, 0.5, 0.5], ["Cu", "2h", 0.5, 0.5, 0.2416], ["Cu", "4i", 0, 0.5, 0.1133], ["Cu", "4i", 0, 0.5, 0.3711], ["Au", "1b", 0, 0, 0.5], ["Au", "2g", 0, 0, 0.2424]], "relaxed_in": "r²SCAN", "starting_structure": "a calculated one from the Alexandria database"}, "ground_state": {"method": "r²SCAN", "program": "dft", "energy_above_hull_meV_per_atom": 6, "magnetic_order": "none"}, "notes_on_the_results": {"notes": ["The plasma frequency is 6.30 eV in the ab plane and 6.06 along c, with a root mean square of 6.22. On their own k-mesh, these sums have 0.23 states per eV and atom at the Fermi level.", "The resistivity times λ is 11.7 × 10⁻¹⁶ Ω m² in the ab plane and 12.6 along c, with a harmonic mean of 12.0."]}, "run_times": {"this_property": ["r²SCAN single point with band energies, 13 runs (16 atoms, 256 k-points): from 14 s (bands at 56 k-points) to 78 s (bands at 320 k-points) on 16 vCPUs, summing to 9.2 min.", "BoltzTraP2, band interpolation and Boltzmann transport, 5 runs (16 atoms, 12 bands): from 17 s (110 irreducible k-points) to 49 s (1,710 irreducible k-points) on 4 vCPUs (AMD EPYC), summing to 2.2 min.", "Together these used 2.6 vCPU-hours."]}}